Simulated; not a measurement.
{"formula": "YOS", "space_group": "Cmce", "property": "orbital make-up of the electronic states", "method": {"name": "r²SCAN, with Löwdin's projections of the states", "program": "our DFT code", "known_error": "In our tests on 61 crystals, our DFT code and VASP agreed within 0.05 eV on a centre and 1 point on a share nine times in ten, but another choice of orbitals often changes a share by 10 to 60% of itself, and typically moves a centre by 0.1 eV, or by 0.3 for an early metal's d and 0.7 for a metal's p."}, "notes": ["Our DFT code projects the states on free atoms' orbitals, made orthogonal by Löwdin's method, and our own script averages over energy, so counts and shares are approximate.", "A shell's centre is the mean energy of the middle 80% of its filled states, over all its element's atoms, and its marks are the means around their 10% and 90% points. Its count includes its share of the bonds, so a formally empty shell has one too.", "What a shell has below the lowest energy that is counted, as in the 2s bands of N, O and F, is left out, so its count can be short.", "Energies are from the valence-band top, and states are counted down to −12 eV. A shell may have gaps between its marks, so its centre is a mean and needn't be a level. Weight in a distant band can pull a mark far out, and the centre too.", "The shares of the highest filled and the lowest empty state are means over any states that are degenerate with them. Those within 0.3 eV can differ, since a flatter band nearby can outweigh that state.", "The rest of the states lies in shells that aren't named, such as most elements' outer s, or in no orbital, as between the atoms. Most metals' empty p shells aren't projected on, so their neighbours' counts and shares take in part of that weight.", "The d shell of Y is wide enough to take in part of the neighbours' states, so its weight in the filled states can be too high.", "The remaining notes are on the crystal's structure and ground state.", "The gap in r²SCAN is typically 20 to 30% too narrow, by our tests."], "values": {"filled_shells": {"Y 4d": {"electrons_per_atom": 1.3, "centre_eV": -4.43, "lower_mark_eV": -6.3, "upper_mark_eV": -2.5}, "O 2p": {"electrons_per_atom": 4.9, "centre_eV": -4.08, "lower_mark_eV": -5.2, "upper_mark_eV": -2.9}, "S 3p": {"electrons_per_atom": 4.3, "centre_eV": -3.89, "lower_mark_eV": -6.5, "upper_mark_eV": -1.6}}, "shares_within_0.3_eV_of_the_valence_band_top_percent": {"S 3p": 88, "Y 4d": 10, "O 2p": 1, "the rest": 1}, "shares_within_0.3_eV_of_the_conduction_band_bottom_percent": {"S 3p": 56, "Y 4d": 20, "O 2p": 2, "the rest": 22}, "shares_of_the_highest_filled_state_percent": {"S 3p": 91, "Y 4d": 8, "the rest": 1}, "shares_of_the_lowest_empty_state_percent": {"S 3p": 55, "Y 4d": 21, "O 2p": 1, "the rest": 23}}, "structure": {"cell": {"a": 12.416, "b": 5.668, "c": 5.659}, "sites": [["Y", "8d", 0.1644, 0, 0], ["O", "8e", 0.25, 0.2421, 0.25], ["S", "8f", 0, 0.1301, 0.6307]], "relaxed_in": "r²SCAN", "starting_structure": "a calculated one from the Alexandria database"}, "ground_state": {"method": "r²SCAN", "program": "our DFT code", "energy_above_hull_meV_per_atom": 38, "magnetic_order": "none"}, "run_times": {"this_property": ["Our DFT code, r²SCAN single point with density of states (12 atoms, 5×5×5 k-mesh, 1,210-point k-mesh for the density of states): 16 s on 16 vCPUs (AMD EPYC)."]}}